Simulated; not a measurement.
{"formula": "Hg2VO3(AsO4)", "space_group": "Cm", "property": "effective masses", "method": {"name": "r²SCAN without spin–orbit coupling or phonons, as the bare bands' conductivity masses, averaged over each edge's carriers at 300 K", "program": "The DFT code and BoltzTraP2 26.3.1", "known_error": "In our tests against HSE06 with spin–orbit coupling, r²SCAN's mean masses were 8% off for the electrons of 12 semiconductors and 13% off for the holes of nine, which were mostly too light."}, "notes": ["A carrier's mass is the harmonic mean over directions.", "The distance to the next band is the least at one k-point, among the states within 0.1 eV of the edge.", "Spin–orbit coupling on its heavy atoms can change the masses markedly.", "Coordinates of k are in the reciprocal axes of the conventional cell.", "The remaining notes are on the crystal's structure and ground state.", "The gap in r²SCAN is typically 20 to 30% too narrow, by our tests."], "structure": {"cell": {"a": 7.298, "b": 9.067, "c": 4.953, "beta": 103.08}, "sites": [["Hg", "4b", 0, 0.2012, 0], ["V", "2a", 0.2863, 0, 0.5802], ["As", "2a", 0.7275, 0, 0.4105], ["O", "2a", 0.1193, 0, 0.2813], ["O", "2a", 0.5113, 0, 0.4923], ["O", "2a", 0.8905, 0, 0.71], ["O", "4b", 0.2391, 0.3453, 0.2268], ["O", "4b", 0.2671, 0.1524, 0.7686]], "relaxed_in": "r²SCAN", "starting_structure": "a calculated one from the Open Quantum Materials Database"}, "values": {"electron_mass_mₑ": 0.95, "electron_masses_by_direction_mₑ": {"along b": 0.7, "at 5° from the normal to the ab plane": 0.95, "at 5° from a": 1.4}, "electron_density_of_states_mass_mₑ": 0.99, "effective_density_of_conduction_states_at_300_K_per_cm3": 2.5e+19, "conduction_bottom_at": "Γ", "distance_to_the_next_conduction_band_eV": 0.63, "hole_mass_mₑ": 1.4, "hole_masses_by_direction_mₑ": {"at 22° from [101]": 0.82, "along b": 1.2, "along [10−1]": 9.6}, "hole_density_of_states_mass_mₑ": 2.5, "effective_density_of_valence_states_at_300_K_per_cm3": 9.9e+19, "valence_top_at": "zone-boundary point k = (0, 0, 0.5)", "distance_to_the_next_valence_band_eV": 0.62}, "ground_state": {"method": "r²SCAN", "program": "dft", "energy_above_hull_meV_per_atom": 14, "magnetic_order": "none"}, "run_times": {"this_property": ["r²SCAN single point with band energies, 2 runs (11 atoms, 60 k-points): 12 s (bands at 1 k-point) and 32 s (bands at 109 k-points) on 4 vCPUs (Intel Xeon).", "r²SCAN single point with band energies, 4 runs (11 atoms, 60 k-points): from 19 s (bands at 257 k-points) to 26 s (bands at 302 k-points) on 16 vCPUs (Intel Xeon), summing to 84 s.", "BoltzTraP2, band interpolation and Boltzmann transport (11 atoms, 3 bands, 628 irreducible k-points): 7 s on 4 vCPUs (AMD EPYC).", "Together these used 26 vCPU-minutes."]}}